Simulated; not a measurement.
{"formula": "CsCdP3O9", "space_group": "Pnma", "property": "lattice thermal conductivity", "of": {"temperature_K": 300}, "method": {"name": "the phonons' Boltzmann equation with three-phonon, four-phonon and isotope scattering, and wave-like tunnelling between branches, on forces from r²SCAN", "program": "The DFT code, and phono3py 4.13, with our own scripts for the force constants, the four-phonon rates and the isotopes' scattering", "known_error": "In our test of r²SCAN near 300 K on 44 crystals that are bonded in three dimensions, it lay typically 13% above single crystals' measured values and 50% above polycrystals', and one in ten was off by a factor of 2. Our first tests had four-phonon rates from the quartic constants alone. With this record's method, on r²SCAN's or r²SCAN+rVV10's forces from the DFT code, 68 crystals' conductivities near 300 K lay a median of 12% above their measured values, and missed them by a factor of 1.3 on average. Most of those have no molecular ion."}, "notes": ["The conductivity is a mean over directions, for the perfect lattice as it is at 0 K, whether or not that survives to this temperature.", "The force constants were fitted to the forces in 36 randomly displaced supercells, with Born charges found by perturbation theory with r²SCAN.", "The strongest bonds set the cubic forces' share, which says little of a loosely held atom.", "The carriers' medians are weighted by the heat that each mode carries, and that of the free path needn't be the product of the other two. These medians follow whichever modes still carry the heat, so more scattering can raise them.", "Branches are counted from the lowest at each wavevector.", "The phonons' mesh has 75 wavevectors, and a listed mode's share of the heat is that of all its equivalent wavevectors together. The modes nearest Γ also stand for the longer waves that the mesh misses, so their shares, and those of the lowest frequencies, depend on the mesh.", "Tunnelling between branches is in the conductivity, and is left out of the shares of the heat and of the medians.", "An element's sites are numbered in the order in which the structure lists them.", "Wavevectors q are in the reciprocal axes of the conventional cell.", "The remaining notes are on the crystal's structure and ground state.", "The gap in r²SCAN is typically 20 to 30% too narrow, by our tests."], "values": {"conductivity_W_per_m_K": 0.89, "conductivity_by_axis_W_per_m_K": {"a": 0.69, "b": 0.98, "c": 0.98}, "isotopically_pure_conductivity_W_per_m_K": 0.89, "conductivity_in_100_nm_grains_W_per_m_K": 0.8, "conductivity_by_axis_within_one_100_nm_grain_W_per_m_K": {"a": 0.62, "b": 0.91, "c": 0.87}, "frequency_below_which_heat_is_carried_in_100_nm_grains_cm-1": {"50%": 41, "90%": 318}, "percent_of_heat_by_the_lowest_three_branches_in_100_nm_grains": 49, "lattice_thermal_diffusivity_mm2_per_s": 0.53, "isochoric_heat_capacity_MJ_per_m3_K": 1.68, "heat_carriers": {"median_free_path_nm": 13, "median_speed_km_per_s": 2.1, "median_lifetime_ps": 4.8, "percent_of_heat_capacity_that_carries_half_the_heat": 0.67}, "frequency_below_which_heat_is_carried_cm-1": {"50%": 37, "90%": 198}, "percent_of_heat_by_frequency_cm-1": {"0 to 50": 69, "50 to 100": 13, "100 to 150": 5, "150 to 200": 3, "200 to 250": 0, "250 to 300": 1, "300 to 350": 1, "350 to 400": 0, "400 to 450": 0, "450 to 500": 3, "over 500": 5}, "percent_of_heat_by_branch": {"1": 26, "2": 19, "3": 9, "4": 5, "5": 6, "6": 1, "7 to 168": 35}, "modes_that_carry_the_most_heat": [{"branch": 1, "at": "q = (1/5, 0, 1/3)", "equivalent_wavevectors": 4, "frequency_cm-1": 23, "speed_km_per_s": 2.3, "lifetime_ps": 14, "percent_of_heat": 5.0}, {"branch": 1, "at": "q = (1/5, 1/5, 0)", "equivalent_wavevectors": 4, "frequency_cm-1": 22, "speed_km_per_s": 2.2, "lifetime_ps": 14, "percent_of_heat": 4.4}, {"branch": 3, "at": "q = (1/5, 0, 0)", "equivalent_wavevectors": 2, "frequency_cm-1": 20, "speed_km_per_s": 2.8, "lifetime_ps": 19, "percent_of_heat": 4.4}, {"branch": 2, "at": "q = (0, 0, 1/3)", "equivalent_wavevectors": 2, "frequency_cm-1": 25, "speed_km_per_s": 2.7, "lifetime_ps": 12, "percent_of_heat": 3.8}, {"branch": 1, "at": "q = (1/5, 1/5, 1/3)", "equivalent_wavevectors": 8, "frequency_cm-1": 29, "speed_km_per_s": 2.1, "lifetime_ps": 6.6, "percent_of_heat": 3.5}, {"branch": 7, "at": "q = (1/5, 0, 1/3)", "equivalent_wavevectors": 4, "frequency_cm-1": 49, "speed_km_per_s": 3.3, "lifetime_ps": 4.1, "percent_of_heat": 3.1}, {"branch": 1, "at": "q = (0, 1/5, 0)", "equivalent_wavevectors": 2, "frequency_cm-1": 21, "speed_km_per_s": 2.5, "lifetime_ps": 11, "percent_of_heat": 2.9}, {"branch": 1, "at": "q = (0, 0, 1/3)", "equivalent_wavevectors": 2, "frequency_cm-1": 21, "speed_km_per_s": 2.4, "lifetime_ps": 12, "percent_of_heat": 2.9}], "heat_capacity_weighted_anharmonic_linewidth_percent_of_frequency": 3.5, "cubic_forces_at_classical_thermal_displacements_percent_of_harmonic": 13, "four_phonon_percent_of_heat_carrying_phonons_scattering": 7, "tunnelling_percent_of_conductivity": 34}, "structure": {"cell": {"a": 9.622, "b": 7.533, "c": 12.69}, "sites": [["Cs", "4c", 0.1141, 0.25, 0.0838], ["Cd", "4c", 0.4857, 0.25, 0.7212], ["P", "4c", 0.2042, 0.25, 0.5412], ["P", "8d", 0.2479, 0.0517, 0.3506], ["O", "4c", 0.0966, 0.25, 0.6237], ["O", "4c", 0.293, 0.25, 0.3159], ["O", "4c", 0.3553, 0.25, 0.5681], ["O", "8d", 0.121, 0.049, 0.8679], ["O", "8d", 0.1431, 0.5143, 0.2744], ["O", "8d", 0.1735, 0.0852, 0.4624]], "relaxed_in": "r²SCAN", "starting_structure": "a measured one from the Crystallography Open Database"}, "ground_state": {"method": "r²SCAN", "program": "dft", "energy_above_hull_meV_per_atom": 0, "magnetic_order": "none"}, "notes_on_the_results": {"notes": ["The isotopes' scattering is by Tamura's formula, with each atom's density of modes from our own sum over 5,952 wavevectors, in place of phono3py's widths.", "The four-phonon rates are our own sum of the golden rule. Beside the quartic constants, their amplitude has the cubic ones in second order, which cancel much of the quartic term where stiff bonds swing.", "Resonances, which the three-phonon rates already count, are subtracted from the four-phonon ones, and a rate that then falls below zero is set to zero.", "The conductivity may not be converged, since the mesh of phonons has only 75 wavevectors.", "The conductivity would be 5% higher without four-phonon scattering, and unchanged in the relaxation-time approximation.", "Our own correction for the longest sound waves, which phono3py's mesh samples poorly, gives 13% of the conductivity.", "The grains' walls are taken to scatter every phonon. The conductivity in grains includes 0.30 W/(m K) of tunnelling, which was calculated again with the walls' scattering added to the modes' widths. The values by axis within one grain include tunnelling.", "Tunnelling isn't calculated again for the mean values without four-phonon scattering and with one isotope of each element, but is held at 0.30 W/(m K).", "By the fitted force constants, the lowest optical mode at Γ is 22 cm⁻¹, with 48% of its kinetic energy on Cs, 38% on O (13% on O3) and 13% on P; and the lowest mode of the waves that double the cell, at q = (1/2, 0, 1/2), is 31 cm⁻¹, with 47% of its kinetic energy on Cs, 24% on O, 14% on P and 14% on Cd. Under 40 cm⁻¹ the fit can be off by tens of cm⁻¹, and can hide a weak instability. A mode can be low because its atoms are heavy, so these shares needn't show which atom is held most loosely.", "A separate calculation of its harmonic spectrum, by frozen waves, found no imaginary mode at its own wavevectors."]}, "run_times": {"this_property": ["Drawing of randomly displaced supercells: 4 s on 4 vCPUs (Intel Xeon).", "r²SCAN single point, 40 runs: from 14 s (168 atoms, 1 k-point) to 93 s (280 atoms, 2 k-points) on 16 vCPUs (Intel Xeon), summing to 30 min.", "r²SCAN DFPT permittivity and Born charges with their ground state (56 atoms, 12 k-points, further k-points of its own for the field's response): 94 s on 16 vCPUs (Intel Xeon).", "phono3py and our own script, phonon Boltzmann transport with three-phonon scattering and randomly sampled four-phonon processes, after a fit of force constants to given forces (56 atoms, 75 three-phonon q-points): 24 min on 16 vCPUs (AMD EPYC).", "Together these used 15 vCPU-hours."]}}